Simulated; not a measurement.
{"formula": "Pd5InAl4", "space_group": "P4/mmm", "property": "plasma frequency and Fermi velocity", "method": {"name": "r²SCAN", "program": "The DFT code and BoltzTraP2 26.3.1", "known_error": "In our tests on 28 metals, its plasma frequencies missed the measured ones by 13% in the median and were mostly too high, most of all in the magnets Fe and FeSn, at 1.7 and 2.6 times the measured."}, "notes": ["BoltzTraP2 interpolated the bands from 2189 irreducible k-points. The sums over the Fermi surface are at 300 K, without spin–orbit coupling. The plasma frequency is Drude's, unscreened. All electrons are taken to have one mean free path λ, which isn't calculated. Correlations that make electrons heavier are left out."], "structure": {"cell": {"a": 3.06, "c": 15.863}, "sites": [["Pd", "1a", 0, 0, 0], ["Pd", "2g", 0, 0, 0.1922], ["Pd", "2g", 0, 0, 0.3793], ["In", "1d", 0.5, 0.5, 0.5], ["Al", "2h", 0.5, 0.5, 0.096], ["Al", "2h", 0.5, 0.5, 0.2885]], "relaxed_in": "r²SCAN", "starting_structure": "a calculated one from the Alexandria database"}, "values": {"plasma_frequency_eV": 7.29, "rms_fermi_velocity_1e5_m_per_s": 10.2, "resistivity_times_mean_free_path_1e-16_ohm_m2": 9.62, "lowest_plasma_frequency_eV": 6.47, "highest_plasma_frequency_eV": 7.67, "resistivity_times_mean_free_path_along_best_axis_1e-16_ohm_m2": 8.73, "resistivity_times_mean_free_path_along_worst_axis_1e-16_ohm_m2": 12.1}, "ground_state": {"method": "r²SCAN", "program": "dft", "energy_above_hull_meV_per_atom": 25, "magnetic_order": "none"}, "notes_on_the_results": {"notes": ["The plasma frequency is 7.67 eV in the ab plane and 6.47 along c, with a root mean square of 7.29. On their own k-mesh, these sums have 0.29 states per eV and atom at the Fermi level.", "The resistivity times λ is 8.73 × 10⁻¹⁶ Ω m² in the ab plane and 12.1 along c, with a harmonic mean of 9.62."]}, "run_times": {"this_property": ["r²SCAN single point with band energies (10 atoms, 324 k-points, bands at 63 k-points): 18 s on 4 vCPUs (AMD EPYC).", "r²SCAN single point with band energies, 9 runs (10 atoms, 324 k-points): from 9 s (bands at 144 k-points) to 20 s (bands at 1,095 k-points) on 16 vCPUs (AMD EPYC), summing to 2.0 min.", "BoltzTraP2, band interpolation and Boltzmann transport, 5 runs (10 atoms, 6 bands): from 9 s (63 irreducible k-points) to 35 s (2,189 irreducible k-points) on 4 vCPUs (AMD EPYC), summing to 85 s.", "Together these used 39 vCPU-minutes."]}}